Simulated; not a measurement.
{"property": "binding of a point defect to a dislocation", "host": "GaAs", "host_structure": "zinc-blende", "dislocation": "90° Shockley partial", "burgers_vector": "1/6⟨112⟩, 2.31 Å long", "line": "⟨110⟩", "glide_plane": "{111}", "core": "Ga core", "form": "glide set, with the double-period reconstruction", "defect": "interstitial F", "series": ["Interstitials at the 90° Shockley partial (Ga core; double period) in GaAs, by defect", "Interstitial F at the dislocations of GaAs, by dislocation"], "definition": "The defect's energy in the perfect crystal less that at its best place found at the core, each over the same cell without it, so that a positive value means attraction. The defect is defined by the atoms added and removed, and may take any shape. The main value has the Fermi level at the middle of each method's own gap, and on each side the charge that HSE06 makes stable there, among those found. The cores' own bands keep their filling.", "cell": "A periodic cell of 576 atoms, 16.0 Å long along the line, has two straight dislocations of opposite sign, joined by a ribbon of intrinsic stacking fault. Each lies 20 Å from the nearest other, and the cell was strained to cancel its mean stress, except along the line. The two cores are chemically unlike, and can carry opposite charges, which shifts each one's electrostatic potential. One dislocation takes the defect.", "method": "Plane-wave PAW DFT in our DFT code, at 0 K, with no vibrations or spin–orbit coupling. Every run has a cutoff of 330 eV (the middle of its fade, and below the program's default for many elements), with our DFT code's larger frozen core for As, and Gaussian smearing of 0.01 eV. r²SCAN relaxed the structures, at its own lattice. The values in HSE06 and a dielectric-dependent r²SCAN hybrid (8.6% exact exchange, which is 1/ε∞ in r²SCAN) are single points on those. Each supercell's energy follows our DFT code's search for lower electronic states, magnetic ones included. The reference is a perfect supercell of 576 atoms with the same length along the line. Forces are under 0.02 eV/Å, at the k-point (¼, ¼, ¼). Charged cells have Kumagai and Oba's correction, with r²SCAN's static permittivity (a mean of 13.7), and the two cells are aligned by the potential at the atoms farthest from the cores. A charge counts only where our own test finds its carriers bound to the defect, and not spread through the cell or along a core. A carrier that only a hybrid's own relaxation would trap is missed.", "search": "At the core the learned potential PET-MAD made 96 relaxations, from unlike hollows and other places and from random leaps. At each charge of the main search another learned potential relaxed 76 starts. DFT relaxed 20 structures: the lowest of those, and at other charges its own lowest and some with a bond opened, and some for their likeness to the crystal's best. The perfect crystal was searched likewise, with 8 in DFT.", "known_errors": "This kind of calculation missed its small check against measurements. In Si, r²SCAN binds neutral O 44% and neutral B 90% more strongly than measured, and neutral Au 53% more weakly, though measurements average over sites. A weaker check of sites, mostly against images of nitride alloys, passed with 9 of 10: in eight cases in GaN, AlN and diamond (four from one experiment) r²SCAN puts the solute on the observed side of the core, as its size alone would, and in GaN it picks the dislocation that gathers more Al, but not the one that gathers more Mg. Binding energies in other hosts, and the charge levels, are unchecked. In 15 repeats, a cell with 1.8 times the atoms changed r²SCAN's binding by 0.025 eV (3%) on average, and by up to 0.08 eV (20%) for a charged dopant in GaAs. In 5, a longer line changed it by 0.016 eV (1%) on average. In 29 random cases, two searches from different seeds, one twice as wide and neither with exchanges of atoms, gave main values within 0.05 eV in 25. For a vacancy and an interstitial in SiC they differed by 0.6 and 0.7 eV (19 and 66%). In 6 cases the energy at some charge differed by over 0.1 eV, so the other charges and the levels are less sure. On 67 bindings in 14 semiconductors, r²SCAN in VASP differed by 0.024 eV (2%) on average, and at most by 0.18 eV (43%), for Cu in InP. That leaves out five in which VASP ended in another spin state, and those in which it gave no value. In 58 tests of r²SCAN, PBEsol and RPBE on small cells, these settings gave forces within 0.5% of those at 600 eV with the default cores.", "doubts": ["A charged defect's binding here includes the electrostatic potential of a charged line, which depends on the distance to the other core, and in a real crystal on its screening."], "charge": {"at_the_core": 1, "in_the_perfect_crystal": -1}, "binding_energy_eV": {"r²SCAN": 1.6, "HSE06": 1.73, "dielectric-dependent r²SCAN hybrid": 1.68}, "agreement": "All find attraction. They span 0.13 eV, or 8% of their mean size.", "by_charge": {"+3": {"r²SCAN at the core": "2 Ga at 1.89–1.97 Å, 0.0 μB, but not stable while the clean core is neutral, so the core itself may hold these carriers", "r²SCAN in the perfect crystal": "not calculated"}, "+2": {"r²SCAN at the core": "2 Ga at 1.88–1.95 Å, 1.0 μB, but not stable while the clean core is neutral, so the core itself may hold these carriers", "r²SCAN in the perfect crystal": "not calculated"}, "+1": {"r²SCAN at the core": "2 Ga at 1.88–1.96 Å, 0.0 μB", "r²SCAN in the perfect crystal": "1 As + 1 Ga at 1.87–1.95 Å, 0.0 μB, and metastable, as freeing carriers to a band gains 0.08 eV"}, "0": {"r²SCAN at the core": "1 Ga at 1.93 Å, 1.0 μB, and metastable, as freeing carriers to a band gains 0.67 eV", "r²SCAN in the perfect crystal": "leaves holes in a band"}, "−1": {"r²SCAN at the core": "2 Ga at 2.03–2.26 Å, 0.0 μB, and metastable, as freeing carriers to a band gains 0.33 eV", "r²SCAN in the perfect crystal": "4 Ga at 2.30–2.33 Å, 0.0 μB"}, "−3": {"r²SCAN at the core": "changes the other dislocation's bonds, probably by passing carriers to it", "r²SCAN in the perfect crystal": "not calculated"}}, "charge_levels": {"about": "Transitions between the charges that count, in eV above the perfect crystal's valence edge, so with no shallow, hydrogen-like ones. HSE06 has only the charges that r²SCAN makes stable in or near its gap, at the core or in the crystal. The core's are given only within the window in which the clean core stays neutral, as judged by the clean array's bands and by opening a bond to trap two carriers. Here it's narrowed by a deeper trap, which separate runs found by relaxing a guest's charged form without the guest.", "r²SCAN": {"crystal's_gap": 0.96, "in_the_perfect_crystal": "none found", "window": [0.25, 0.82], "at_the_core": "none found", "binding_eV_with_the_Fermi_level_at_the_window's_ends": [2.05, 0.91]}, "HSE06": {"crystal's_gap": 1.36, "in_the_perfect_crystal": {"+1/−1": 0.23}, "window": [0.48, 1.19], "at_the_core": "none found", "binding_eV_with_the_Fermi_level_at_the_window's_ends": [2.13, 0.71]}}, "by_place": {"about": "r²SCAN's binding at each unlike place that it relaxed, with the charge −1 there and in the perfect crystal. It leaves out 4 where the defect didn't hold that charge or the other dislocation changed, which may be lower.", "columns": ["x from the core's middle (Å)", "y", "the clean site's volume (% over the crystal's)", "nearest atoms", "binding (eV)"], "rows": [[1.9, -1.6, 4.2, "2 Ga at 2.03–2.26 Å", 0.31], [3.4, -5.3, 3.3, "4 Ga at 2.21–2.46 Å", 0.06], [1.0, 4.6, -3.4, "4 Ga at 2.14–2.48 Å", -0.42], [1.0, 4.6, -3.7, "4 Ga at 2.17–2.49 Å", -0.44]]}, "structures_in_r²SCAN": {"about": "Of the main states. Atoms are given in Å from the guest, with z along the line, and at the core y normal to {111}. The crystal's nearest neighbours are 2.45 Å apart. An interstitial's clean site is the six nearest atoms of the clean cell. A Löwdin charge depends on its basis, and suits only a comparison of the two places.", "clean_core": {"period_ang": 8.02, "in_8.02_ang_of_line": {"rings_of_3_4_5_or_7_atoms": {"5": 4, "7": 8}, "atoms_without_their_four_usual_neighbours": {"Ga bonded to 3 As and 1 Ga": 4}}, "shortest_and_longest_bonds_ang": {"Ga–As": [2.4, 2.6], "Ga–Ga": [2.47, 2.47]}, "least_and_greatest_bond_angle_deg": [92, 136]}, "at_the_core": {"ang_from_the_core's_middle": 1.7, "side": "level with its middle", "clean_site's_Voronoi_volume_percent_over_the_crystal's": 0.7, "electron's_potential_energy_at_the_clean_site_over_the_far_atoms'_eV": 0.5, "nearest_atoms": "2 Ga at 1.88–1.96 Å", "host_atoms_that_moved_over_0.3_bonds": 0, "Lowdin_charge_e": -0.45, "moment_added_to_the_cell_muB": 0.0, "charge_correction_eV": 0.05, "atoms": ["F 0.00 0.00 0.00", "Ga 1.80 0.39 -0.39", "Ga -1.59 0.32 1.10", "As -2.64 -0.69 -0.84", "As 2.57 -0.71 1.60", "As 1.67 2.77 -0.52", "As -0.96 -0.68 3.25", "As 2.42 -0.67 -2.47", "As -1.77 2.72 1.43", "Ga -1.91 -3.06 -0.57", "Ga 1.35 0.15 3.53", "Ga 0.52 3.50 1.50", "Ga 1.98 -3.12 1.48", "Ga -2.41 0.34 -3.15", "As -1.77 2.65 -2.59", "As -0.47 -3.85 1.37", "Ga 0.52 3.43 -2.57"]}, "in_the_perfect_crystal": {"nearest_atoms": "4 Ga at 2.30–2.33 Å", "host_atoms_that_moved_over_0.3_bonds": 0, "Lowdin_charge_e": -0.52, "moment_added_to_the_cell_muB": 0.0, "charge_correction_eV": 0.06, "atoms": ["F 0.00 0.00 0.00", "Ga -2.17 -0.77 0.00", "Ga 0.01 2.32 0.00", "Ga 1.10 -0.78 -1.90", "Ga 1.10 -0.78 1.90", "As -2.37 1.68 0.00", "As -1.18 -1.68 -2.06", "As -1.18 -1.68 2.06", "As 1.20 1.68 -2.05", "As 1.20 1.68 2.06", "As 2.38 -1.68 0.00"]}}, "run_times": ["r²SCAN relaxation of the host alone in the dipole's cell, with a search for lower electronic states, in our DFT code (576 atoms): 49 s on one H100.", "a search of a defect's sites and shapes, with the learned potential PET-MAD, 2 runs (576 atoms): 275 to 422 s each on 16 vCPUs (AMD EPYC).", "r²SCAN relaxation of the defect in the dipole's cell, with a search for lower electronic states, in our DFT code, 20 runs (577 atoms): 50 to 410 s each on one H100.", "relaxations with a learned potential, and not DFT, 11 runs (577 atoms): 7 to 18 s each on one shared H100.", "r²SCAN relaxation of the host after the guest has left, in the dipole's cell, with a search for lower electronic states, in our DFT code (576 atoms): 68 s on one H100.", "HSE06 single point of the defect in the dipole's cell, with a search for lower electronic states, in our DFT code, 4 runs (577 atoms): 111 to 114 s each on one H100.", "HSE06 single point of the host alone in the dipole's cell, with a search for lower electronic states, in our DFT code (576 atoms): 87 s on one H200.", "r²SCAN relaxation of carriers that the clean core traps, in the dipole's cell, with a search for lower electronic states, in our DFT code, 2 runs (576 atoms): 49 to 93 s each on one H200.", "HSE06 single point of carriers that the clean core traps, in the dipole's cell, with a search for lower electronic states, in our DFT code (576 atoms): 87 s on one H200.", "dielectric-dependent r²SCAN hybrid single point of the defect in the dipole's cell, with a search for lower electronic states, in our DFT code (577 atoms): 135 s on one H100.", "dielectric-dependent r²SCAN hybrid single point of the host alone in the dipole's cell, with a search for lower electronic states, in our DFT code (576 atoms): 120 s on one H200.", "r²SCAN relaxation of the host alone in the perfect supercell, with a search for lower electronic states, in our DFT code (576 atoms): 41 s on one H100.", "r²SCAN relaxation of the defect in the perfect supercell, with a search for lower electronic states, in our DFT code, 8 runs (577 atoms): 47 to 129 s each on one H100.", "HSE06 single point of the defect in the perfect supercell, with a search for lower electronic states, in our DFT code, 2 runs (577 atoms): 102 to 110 s each on one H100.", "HSE06 single point of the host alone in the perfect supercell, with a search for lower electronic states, in our DFT code (576 atoms): 87 s on one H200.", "dielectric-dependent r²SCAN hybrid single point of the defect in the perfect supercell, with a search for lower electronic states, in our DFT code (577 atoms): 133 s on one H100.", "dielectric-dependent r²SCAN hybrid single point of the host alone in the perfect supercell, with a search for lower electronic states, in our DFT code (576 atoms): 114 s on one H200."]}